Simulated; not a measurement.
{"formula": "CdSe", "space_group": "P6_3mc", "property": "a dopant's or impurity's charge states, levels and formation energy", "of": {"defect": "Sr on Cd's site"}, "series": ["Guests on Cd's site in CdSe (P6_3mc)", "Sr on Cd's site in different crystals"], "results": {"r²SCAN+rVV10": {"method": {"name": "r²SCAN+rVV10 supercell at one k-point, searched from several starting structures in PBEsol, corrected for its size, and set against HSE06's band edges, with the energies of the states that are stable or nearly so from a larger supercell of 96 atoms at four k-points", "program": "VASP 6.6.1 for the supercells and the alignment of the band edges, and our DFT code for the host's permittivities, gap in HSE06 and competing phases, with our own scripts for the search, the relaxations and the size correction", "known_error": "As it's run here, against 16 measured levels of s and p elements on a site (12 in Si or Ge), this method was 0.09 eV off on average, or 7% of the gap (34% at worst), where guessing mid-gap is 31% off. That passed our mark. It gave no value for 2 more. The tests of the method as it's run here weren't blind: the calculation, and our rules for which values count, were refined after results on those cases had been seen, though nothing was fitted to them. Formation energies were checked only for 8 interstitial 3d metals in Si, and were 0.43 eV (16%) from measured ones on average, and mostly too low.", "formation_energies": "They are VASP's, all lowered by 0.02 eV, which is our DFT code's difference from it on single points at a charge of 0, each with its own elements. That is because VASP's PAW files here are lighter."}, "values": {"host_band_gap_in_HSE06_eV": 1.58, "stable_charges": [0], "further_charges_may_be_stable": true, "transition_levels": [], "formation_energy_with_fermi_level_at_valence_band_top_eV": {"+1": 1.81, "0": 1.06}, "formation_energy_with_fermi_level_in_mid_gap_eV": null, "growth_for_these_energies": {"favours_the_defect": "most", "chemical_potentials_from_elements_at_0_K_eV": {"Sr": -4.74, "Cd": -1.45}, "in_equilibrium_with": ["solid SrSe from the Materials Project"]}}, "bader_charges": {"method": "Bader's partition of r²SCAN+rVV10's density in our DFT code, on VASP's structures and spins, in units of e. They are usually much smaller than formal charges.", "by_the_cell's_charge": {"0": {"guest": 1.51, "atom_that_it_replaces": 0.82, "nearest_neighbours": [{"element": "Se", "count": 4, "mean_charge": -0.98, "in_the_perfect_crystal": -0.82}]}}}, "second_code": {"method": "Our DFT code repeated the stable states in r²SCAN+rVV10 as single points on VASP's structures and spins, with its own PAW files and its own energies of the elements. It then searched each for a lower electronic state, with the spin free and the atoms held. The structures, the band edges, any change in a larger supercell and any hydrogen-like estimate are taken from the first calculation, so those aren't checked.", "search_by_charge": {"0": "It found no state more than 0.05 eV lower."}}}, "HSE06": {"method": {"name": "HSE06 supercell at one k-point, with the atoms relaxed from where r²SCAN+rVV10 left them after a search in PBEsol, and corrected for its size, with r²SCAN+rVV10's changes of energy in a larger supercell of 96 atoms at four k-points", "program": "Our DFT code, after the semilocal runs in VASP 6.6.1, with our own scripts for the search, the relaxations and the size correction", "known_error": "As it's run here, against 18 measured levels of s and p elements on a site (13 in Si or Ge), this method was 0.08 eV off on average, or 9% of the gap (36% at worst), and mostly too high, where guessing mid-gap is 32% off. That passed our mark. The tests of the method as it's run here weren't blind: the calculation, and our rules for which values count, were refined after results on those cases had been seen, though nothing was fitted to them."}, "values": {"host_band_gap_eV": 1.58, "stable_charges": [0], "further_charges_may_be_stable": true, "transition_levels": []}}, "DD-RSH-CAM": {"method": {"name": "DD-RSH-CAM supercell at one k-point, with the atoms relaxed from where r²SCAN+rVV10 left them after a search in PBEsol, and corrected for its size, with r²SCAN+rVV10's changes of energy in a larger supercell of 96 atoms at four k-points", "program": "Our DFT code, after the semilocal runs in VASP 6.6.1, with our own scripts for the search, the relaxations and the size correction", "known_error": "As it's run here, against 16 measured levels of s and p elements on a site (13 in Si or Ge), this method was 0.10 eV off on average, or 10% of the gap (42% at worst), and mostly too high, where guessing mid-gap is 31% off. That passed our mark. It gave no value for 2 more. The tests of the method as it's run here weren't blind: the calculation, and our rules for which values count, were refined after results on those cases had been seen, though nothing was fitted to them."}, "values": {"host_band_gap_eV": 2.1, "stable_charges": [0], "further_charges_may_be_stable": true, "transition_levels": []}}}, "agreement": "The functionals r²SCAN+rVV10, HSE06 and DD-RSH-CAM agree that this defect stays neutral, with no donor or acceptor level. Further charges may be stable in each. These results aren't independent: the hybrids start from r²SCAN+rVV10's structures and spins, or from each other's, and try no other charge, and r²SCAN+rVV10 takes HSE06's band edges.", "explaining_quantities": {"about": "These are for the first supercell, and the charges that came out stable, except those whose energy is only an estimate. Each functional relaxes from the last one's structure, and stops once it's predicted to gain under 8 meV more (16 in r²SCAN, after its first step), so distances may be a few hundredths of an Å off its own minimum, or still the last one's. One k-point can split bonds that should be equal, by as much as 6% for a soft centre in a narrow gap, and so a splitting of that size doesn't show a real distortion. A guest's move off its site may be false too. Orbitals are Kohn–Sham ones at the supercell's one k-point, which misses the band edges, and count from that functional's own valence-band top with no correction for the cell's charge, so they aren't transition levels. The nearest atoms needn't all be bonded.", "host_band_edges_on_r²SCAN+rVV10's_structure_with_the_mean_potentials_aligned": {"r²SCAN+rVV10": {"valence_band_top_eV": 0.0, "conduction_band_bottom_eV": 1.07}, "HSE06": {"valence_band_top_eV": -0.29, "conduction_band_bottom_eV": 1.3}}, "host_static_permittivity_in_r²SCAN_principal_values": [9.4, 9.4, 9.9], "r²SCAN+rVV10": {"moments_and_shares": "within VASP's atomic spheres", "nearest_atoms_of_the_replaced_atom_Å": {"Se": [2.64, 2.64, 2.64, 2.65]}, "by_charge": {"0": {"no_atom_moved_in_this_functional": true, "nearest_atoms_Å": {"Se": [2.91, 2.92, 2.92, 2.92]}, "guest_off_its_site_Å": 0.09, "largest_move_of_a_host_atom_Å": 0.33, "the_cell's_moment_μB": 0, "highest_filled_orbital": {"eV": -0.18, "percent_on_the_guest": 1}, "lowest_empty_orbital": {"eV": 2.19, "percent_on_the_guest": 1}}}}, "HSE06": {"moments_and_shares": "Hirshfeld's and Voronoi's, in our DFT code", "nearest_atoms_of_the_replaced_atom_Å": {"Se": [2.64, 2.64, 2.64, 2.65]}, "by_charge": {"0": {"is_settled": false, "no_atom_moved_in_this_functional": true, "nearest_atoms_Å": {"Se": [2.91, 2.92, 2.92, 2.92]}, "guest_off_its_site_Å": 0.09, "largest_move_of_a_host_atom_Å": 0.33, "the_cell's_moment_μB": 0, "highest_filled_orbital": {"eV": -0.21, "percent_on_the_guest": 1}, "lowest_empty_orbital": {"eV": 2.71, "percent_on_the_guest": 1}}}}, "DD-RSH-CAM": {"moments_and_shares": "Hirshfeld's and Voronoi's, in our DFT code", "nearest_atoms_of_the_replaced_atom_Å": {"Se": [2.64, 2.64, 2.64, 2.65]}, "by_charge": {"0": {"is_settled": false, "nearest_atoms_Å": {"Se": [2.88, 2.88, 2.89, 2.91]}, "guest_off_its_site_Å": 0.11, "largest_move_of_a_host_atom_Å": 0.3, "the_cell's_moment_μB": 0, "highest_filled_orbital": {"eV": -0.21, "percent_on_the_guest": 1}, "lowest_empty_orbital": {"eV": 3.24, "percent_on_the_guest": 1}}}}}, "structure": {"host": {"relaxed_in": "r²SCAN+rVV10", "relaxed_by": "our DFT code", "cell": {"a": 4.316, "c": 7.043}, "sites": [["Cd", "2b", "1/3", "2/3", 0], ["Se", "2b", "1/3", "2/3", 0.3757]], "starting_structure": "a measured one from the Crystallography Open Database"}, "defect_in_r²SCAN+rVV10": {"supercell_vectors_Å": [[8.633, 0.0, -7.043], [-4.316, 7.476, -7.043], [4.316, 7.476, 7.043]], "the_16_nearest_atoms_from_the_guest_by_charge_Å": {"0": [["Se", 0.01, 2.78, -0.89], ["Se", -2.39, -1.4, -0.9], ["Se", 2.42, -1.37, -0.89], ["Se", 0.03, 0.01, 2.92], ["Se", 0.03, 0.01, -4.23], ["Cd", -2.17, -1.27, -3.5], ["Cd", 0.03, 2.56, -3.5], ["Cd", 2.25, -1.26, -3.5], ["Cd", -2.17, 3.8, 0.13], ["Cd", -2.18, -3.8, 0.12], ["Cd", -4.38, -0.01, 0.06], ["Cd", 2.22, -3.8, 0.06], ["Cd", 4.4, 0.0, 0.13], ["Cd", 2.21, 3.81, 0.06], ["Cd", -2.15, -1.25, 3.67], ["Cd", 0.04, 2.52, 3.66]]}}}, "notes": {"on all the methods": ["Charges from +1 to −2 were calculated, in a supercell of 48 atoms whose images lie 11.1 Å apart. There, at one mean-value k-point, away from Γ, VASP relaxed 25 defect structures with PBEsol, and then, with r²SCAN+rVV10, the best at each charge that the defect held. A relaxation stops, often at its first step in the second functional, once it is predicted to gain under 4 meV more in the first or 8 meV in the second (16 after its first step), and that gain is counted. One that runs out of steps may have up to 50 meV left. The size correction (after Kumagai and Oba) uses a static permittivity of 9.4 to 10.0 by axis. Of the structures in PBEsol, 4 began from random distortions, at a charge of 0. Where PBEsol left other forms near the best there, the lowest few were relaxed in r²SCAN+rVV10 too. Last, one in PBEsol began from the best structure of a nearby charge. That stage found no clearly lower state that is counted. Since the first supercell's size can decide between close structures, one more of them, at a charge of 0, was relaxed in r²SCAN+rVV10 in a larger one too. No clearly lower state came of that.", "An electron that might trap itself beside it wasn't sought.", "Only the nearest neighbours are listed, so longer bonds may be left out.", "Every value leaves out spin–orbit coupling, which in r²SCAN+rVV10 narrows the host's gap by 0.12 eV (11%).", "The host was relaxed with its symmetry kept. On a coarser k-mesh that both codes took, VASP's gap with the supercell's PAW files differs from our DFT code's in HSE06 by −0.005 eV (−0.3%), and in DD-RSH-CAM by +0.011 eV (+0.5%).", "DD-RSH-CAM's share of exact exchange comes from the electronic permittivity in r²SCAN, and wasn't made self-consistent. Fitted to the screening in the random-phase approximation on r²SCAN's bands, its inverse range is 1.19 Å⁻¹.", "The search can still miss a lower structure. In 91 settled defects of a random sample, twelve further random starting structures at each charge that they held lowered the least energy at some Fermi level by over 0.1 eV in 11, in r²SCAN's first supercell. The median of those falls was 0.4 eV (17% of the gap), and the largest 1.9 eV. Counting unstable charges too, 27 of 424 states fell by over 0.1 eV. This record's values include no such further random structures.", "To scale any error here, 0.1 eV is 6.3% of this crystal's gap in HSE06. The tests and other runs of ours that the methods' notes cite mostly used earlier builds of the programs."], "on r²SCAN+rVV10": ["Aligned by the mean electrostatic potential, HSE06's valence-band top lies 0.29 eV below r²SCAN+rVV10's, and its conduction-band bottom 0.22 eV above r²SCAN+rVV10's, whose gap is 1.07 eV with the supercell's settings. Unless it is said below, a deep level stays put while those edges move, so its depth changes by that edge's shift.", "With r²SCAN+rVV10, VASP also relaxed the states that are stable or nearly so in a larger supercell, of 96 atoms whose images lie 14.1 Å apart, and corrected them likewise. That changed their energies by −0.02 eV at 0. In that cell they and the perfect crystal were last relaxed with four k-points in place of one, which by itself changed their energies by up to 0.01 eV. The results include those changes, while the structures are the first cell's. Any other charge takes the change of the nearest one that was repeated. Counting from the valence-band top, the first cell alone gave no level in the gap.", "The defect is neutral at every Fermi level, with no level in the gap.", "At a charge of 0, it has 4 Se at 2.92 Å, where Cd had 4 Se at 2.64 Å.", "The search stops at a charge of +1, though the defect may have more electrons to lose. So a level may be missing, and the formation energy too high where the Fermi level is low. Runs beyond it were made, but some didn't settle or moved atoms too far out for this cell.", "These numbers aren't settled, and are only for information. In mid-gap the formation energy came out at 1.06 eV.", "The chemical potentials rest on energies at 0 K in r²SCAN+rVV10, by our DFT code, of the elements, the host and any competing phases, each relaxed within its symmetry and searched for lower magnetic states in small cells. Those phases were picked from lists of known and predicted crystals by earlier calculations and learned potentials' estimates, so one may have been missed. Unmeasured cells that seem to be only the host with a little of the guest weren't counted.", "The formation energy depends only on the difference between the two chemical potentials, and other pairs may give the same."], "on HSE06": ["Our DFT code then relaxed the perfect cell and two of the defect's structures in HSE06, on the same lattice but without dispersion forces. The perfect cell's atoms hardly moved. The valence-band top and the gap of 1.58 eV are HSE06's by our DFT code for the crystal's own cell, whose atoms were relaxed likewise, but on a k-mesh and with its symmetry kept. That hardly changed the gap.", "At each structure's end our DFT code searched for a lower electronic state, with the net spin free. The atoms were held in that search, so it can miss a state that is lower only once they have moved. For the states that count it found none more than 0.03 eV lower.", "With r²SCAN+rVV10, VASP also relaxed the states that are stable or nearly so in a larger supercell, of 96 atoms whose images lie 14.1 Å apart, and corrected them likewise. That changed their energies by −0.02 eV at 0. In that cell they and the perfect crystal were last relaxed with four k-points in place of one, which by itself changed their energies by up to 0.01 eV. HSE06 wasn't run in that cell, and its energies at those charges are given the same changes. Any other charge takes the change of the nearest one that was repeated.", "The defect is neutral at every Fermi level, with no level found in the gap. No positive state was found to be stable in the gap. No negative state was found to be stable in the gap.", "Counting from the valence-band top, the study from r²SCAN+rVV10's energies, in the same gap, has no level in the gap.", "At a charge of 0, it has 4 Se at 2.92 Å, where Cd had 4 Se at 2.64 Å.", "The defect's own relaxation in HSE06 gained 0.01 eV at +1 and 0.00 eV at 0.", "The search stops at a charge of +1, though the defect may have more electrons to lose. So a level may be missing where the Fermi level is low. Runs beyond it were made, but some didn't settle or moved atoms too far out for this cell."], "on DD-RSH-CAM": ["Our DFT code then relaxed the perfect cell and two of the defect's structures in DD-RSH-CAM, on the same lattice but without dispersion forces. The perfect cell's atoms hardly moved. The valence-band top and the gap of 2.10 eV are DD-RSH-CAM's by our DFT code for the crystal's own cell, whose atoms were relaxed likewise, but on a k-mesh and with its symmetry kept. That hardly changed the gap. DD-RSH-CAM's share of exact exchange falls from 100% at short range to 16% at long range, which is the inverse of the crystal's electronic permittivity, and is half way between at 0.4 Å.", "At each structure's end our DFT code searched for a lower electronic state, with the net spin free. The atoms were held in that search, so it can miss a state that is lower only once they have moved. For the states that count it found none more than 0.03 eV lower.", "With r²SCAN+rVV10, VASP also relaxed the states that are stable or nearly so in a larger supercell, of 96 atoms whose images lie 14.1 Å apart, and corrected them likewise. That changed their energies by −0.02 eV at 0. In that cell they and the perfect crystal were last relaxed with four k-points in place of one, which by itself changed their energies by up to 0.01 eV. DD-RSH-CAM wasn't run in that cell, and its energies at those charges are given the same changes. Any other charge takes the change of the nearest one that was repeated.", "The defect is neutral at every Fermi level, with no level found in the gap. No positive state was found to be stable in the gap. No negative state was found to be stable in the gap.", "Counting from the valence-band top, the study from r²SCAN+rVV10's energies, in HSE06's gap of 1.6 eV, has no level in the gap.", "At a charge of 0, it has 4 Se at 2.88 to 2.91 Å, where Cd had 4 Se at 2.64 Å.", "The defect's own relaxation in DD-RSH-CAM gained 0.01 eV at +1 and 0.01 eV at 0.", "The search stops at a charge of +1, though the defect may have more electrons to lose. So a level may be missing where the Fermi level is low. Runs beyond it were made, but some didn't settle or moved atoms too far out for this cell."]}, "run_times": ["HSE06 single point, with a search for lower states, in our DFT code (48 atoms): 189 s on 8 vCPUs (AMD EPYC).", "HSE06 relaxation, with a search for lower states, in our DFT code, 3 runs (48 atoms): 92 to 873 s each on 8 vCPUs (AMD EPYC, Intel Xeon).", "HSE06 band edges of the host in our DFT code (4 atoms): 6 s on 16 vCPUs (AMD EPYC).", "HSE06 relaxation of the host's own cell in our DFT code (4 atoms): 55 s on 8 vCPUs (Intel Xeon).", "DD-RSH-CAM single point, with a search for lower states, in our DFT code (48 atoms): 236 s on 8 vCPUs (AMD EPYC).", "DD-RSH-CAM relaxation, with a search for lower states, in our DFT code, 3 runs (48 atoms): 107 to 1,355 s each on 8 vCPUs (AMD EPYC, Intel Xeon).", "DD-RSH-CAM band edges of the host in our DFT code (4 atoms): 9 s on 16 vCPUs (AMD EPYC).", "DD-RSH-CAM relaxation of the host's own cell in our DFT code (4 atoms): 51 s on 8 vCPUs (Intel Xeon).", "HSE06 single point of a reference in our DFT code, 2 runs (1 to 2 atoms): 14 to 17 s each on 8 vCPUs (AMD EPYC, Intel Xeon).", "r²SCAN+rVV10 single point, with a search for lower states, in our DFT code, 2 runs (48 atoms): 43 to 70 s each on 8 vCPUs (AMD EPYC, Intel Xeon).", "r²SCAN+rVV10 single point of a reference in our DFT code, 2 runs (1 to 2 atoms): 4 to 8 s each on 8 vCPUs (AMD EPYC, Intel Xeon)."]}